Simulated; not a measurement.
{"material": "amorphous Sb₁₂Te₇₅Se₁₃", "family": "selector and phase-change alloys", "design": {"base": "Te", "second": "Sb", "second_percent": 12, "third": "Se", "third_percent": 13, "fourth": null, "fourth_percent": 0}, "nominal_atomic_percent": {"Sb": 12.0, "Se": 13.0, "Te": 75.0}, "method": "One cell of this glass, which learned potentials quenched from the melt and DFT then relaxed. One cell's values scatter about the glass's. The melts were cooled under a load, which was chosen to bring six trial glasses near their measured densities. So fast a quench leaves more disorder than a real glass has, and the composition may really crystallise or unmix. VASP then calculated the cells in r²SCAN+rVV10 at one k-point, without spin. A cell counts as relaxed if no force is over 0.15 eV/Å. A learned potential proposes how the ions follow a strain or a field, and directions in which it slides are pinned. That can leave one cell's modulus a fifth too high. The moduli are Voigt's averages, an upper bound. Neighbours are counted within 0.4 Å of the sum of their covalent radii but not across four-membered rings, and their means are over the atoms. The mean bond length averages each kind of bond's median. The formation energy is from the elements' crystals and molecules, whose runs had their own cutoff and k-meshes, with no correction. The electrons' responses are plain r²SCAN's. The spectrum is of independent electrons on a finer mesh, with the empty bands raised by HSE06's shift. Tauc's line is fitted where α is 100,000 to 400,000 per cm. The index is at 1550 nm, from that spectrum alone. The index leaves out the defects' absorption, below the Tauc gap or under 0.25 eV in r²SCAN. A nearly gapless cell's index can be a fifth from the others'.", "check_against_measurements": {"summary": "Against measurements on chalcogenide films and glasses, this method's mean error, and its root-mean-square error in a change, were: density 3% low and 4% (32 cases, and 1 with no value); Young's modulus 14% low and 20% (32 cases); index 7% high and 11% (18 cases); dielectric constant κ 4% high and 24% (8 cases, and 2 with no value); Tauc gap 22% low and 29% (27 cases). Over amorphous materials of all sorts, they were 1% high and 2% for 50 bond lengths, and 1% high and 13% for 53 coordination numbers. Between like materials the Tauc gap did no better than predicting no change. There were too few cases to judge dielectric constant κ. No formation energy or thermal conductivity was compared.", "properties": {"density": {"bar": "met", "least_change_taken_as_resolved": "10%"}, "Young's modulus": {"bar": "missed, with an error in a change of 20%, against a bar of 13% and 44% for predicting no change", "least_change_taken_as_resolved": "22%"}, "refractive index": {"bar": "missed, with an error in a change of 11%, against a bar of 3.5% and 22% for predicting no change", "least_change_taken_as_resolved": "13%"}, "mean bond length": {"bar": "missed, with an error in a change of 2.7% among films, against a bar of 2% and 22% for predicting no change", "least_change_taken_as_resolved": "4%"}, "mean coordination number": {"bar": "missed, with an error in a change of 13% (15% among films), against a bar of 10% and 69% for predicting no change", "least_change_taken_as_resolved": "17%"}}, "failed": {"Tauc gap, between like materials": "an error in a change of 29%, against a bar of 9% and 24% for predicting no change"}}, "atoms_in_the_cell": {"Sb": 12, "Se": 13, "Te": 75}, "density_g_per_cm3": 5.621, "youngs_modulus_gpa": 18.099, "mean_coordination": 2.3, "mean_bond_length_angstrom": 2.803, "formation_energy_ev_per_atom": 0.055, "bulk_modulus_gpa": 15.843, "shear_modulus_gpa": 6.91, "failures": [], "structure_from_the_learned_potential": {"cubic_cell_side_angstrom": 15.041, "positions_angstrom": {"Sb": [[8.659, 10.672, 0.722], [5.662, 9.985, 13.635], [10.741, 7.757, 14.066], [12.234, 14.626, 11.922], [14.357, 1.48, 5.776], [2.463, 0.538, 3.419], [9.511, 6.798, 5.07], [6.669, 9.107, 6.958], [4.115, 13.42, 0.125], [9.413, 4.309, 12.926], [8.434, 0.807, 13.134], [1.331, 4.195, 3.634]], "Se": [[1.592, 14.928, 5.99], [7.293, 8.516, 4.317], [10.589, 1.677, 11.849], [8.28, 2.889, 14.738], [11.028, 5.29, 14.735], [6.026, 10.69, 1.091], [8.219, 10.38, 13.202], [5.36, 13.384, 12.847], [0.147, 1.834, 3.025], [3.6, 2.899, 3.876], [14.209, 4.929, 0.367], [9.076, 8.114, 1.086], [6.711, 14.344, 0.583]], "Te": [[3.594, 9.496, 6.412], [13.266, 8.388, 0.193], [7.032, 11.856, 6.22], [0.419, 13.276, 2.338], [0.477, 1.125, 14.642], [8.27, 12.011, 9.238], [2.99, 10.24, 2.25], [9.856, 14.156, 0.068], [5.611, 5.488, 10.346], [7.205, 14.683, 9.744], [1.838, 14.379, 11.271], [7.039, 2.579, 10.704], [3.064, 6.866, 3.87], [11.971, 11.995, 3.985], [14.572, 4.655, 9.507], [5.213, 4.722, 5.892], [0.937, 9.469, 11.676], [5.573, 7.162, 14.335], [3.278, 7.904, 11.062], [11.556, 2.982, 5.481], [10.009, 12.913, 12.179], [6.2, 10.307, 9.948], [0.126, 9.251, 8.622], [5.539, 14.852, 4.408], [9.634, 9.188, 7.416], [0.779, 3.795, 6.49], [12.244, 11.69, 8.509], [10.816, 6.193, 10.168], [9.069, 10.534, 4.268], [8.915, 8.191, 9.928], [3.976, 4.545, 12.428], [7.344, 5.792, 7.367], [11.12, 8.495, 3.281], [0.365, 10.141, 3.158], [3.665, 4.411, 8.621], [11.811, 3.12, 2.691], [13.077, 7.717, 10.942], [0.817, 12.58, 5.015], [6.179, 5.417, 3.227], [1.86, 1.156, 9.087], [0.377, 2.271, 12.149], [9.76, 0.343, 8.848], [4.54, 13.659, 7.029], [14.113, 4.816, 12.275], [12.274, 5.745, 5.856], [12.603, 14.786, 14.732], [13.429, 0.74, 8.642], [13.374, 5.472, 2.975], [9.335, 14.928, 6.073], [1.858, 11.412, 8.114], [8.814, 4.725, 3.205], [4.839, 1.9, 12.37], [1.314, 12.852, 14.099], [4.461, 1.135, 8.287], [14.644, 12.799, 9.637], [12.309, 13.508, 6.387], [12.604, 11.059, 0.186], [12.257, 3.265, 8.843], [8.733, 3.365, 8.084], [6.126, 1.362, 1.951], [13.646, 11.562, 12.614], [2.066, 10.153, 14.234], [1.688, 4.525, 0.486], [9.706, 0.419, 2.73], [0.414, 7.76, 4.78], [12.368, 14.597, 3.035], [3.964, 12.523, 10.814], [7.161, 1.711, 5.977], [2.117, 7.122, 8.602], [7.724, 6.676, 12.648], [11.545, 10.15, 11.398], [3.332, 1.176, 0.444], [2.534, 7.137, 1.159], [4.497, 11.332, 4.534], [12.771, 8.879, 5.612]]}}, "structure_relaxed_by_dft": {"cubic_cell_side_angstrom": 15.272, "positions_angstrom": {"Sb": [[8.781, 10.927, 0.857], [5.872, 10.165, 13.989], [10.823, 8.021, 14.354], [12.402, 14.992, 11.933], [14.455, 1.503, 5.722], [2.471, 0.55, 3.372], [9.561, 6.671, 4.975], [6.755, 9.278, 7.318], [4.315, 13.628, 0.143], [9.514, 4.568, 13.036], [8.616, 0.906, 13.261], [1.329, 4.123, 3.655]], "Se": [[1.864, 15.17, 5.967], [7.128, 8.984, 4.641], [10.741, 1.752, 11.877], [8.391, 3.01, 14.795], [11.102, 5.508, 14.889], [6.196, 10.909, 1.243], [8.39, 10.614, 13.54], [5.497, 13.628, 13.062], [0.158, 1.733, 2.95], [3.611, 2.9, 3.926], [14.461, 5.139, 0.293], [9.15, 8.319, 1.166], [7.004, 14.646, 0.547]], "Te": [[3.663, 9.688, 6.671], [13.291, 8.694, 0.32], [7.233, 12.159, 6.866], [0.616, 13.331, 2.47], [0.46, 1.047, 14.702], [8.501, 12.327, 9.62], [3.021, 10.23, 2.574], [10.023, 14.4, 15.147], [5.391, 5.57, 10.277], [7.31, 15.072, 10.022], [1.904, 14.285, 11.625], [7.204, 2.779, 10.566], [2.925, 6.764, 4.127], [12.193, 12.109, 3.964], [14.857, 4.68, 9.726], [5.499, 4.841, 5.824], [1.07, 9.699, 12.01], [5.879, 7.327, 14.64], [3.378, 8.095, 11.488], [11.81, 2.85, 5.306], [10.312, 13.008, 12.194], [6.566, 10.494, 10.466], [0.265, 9.366, 8.876], [5.715, 15.125, 4.333], [9.727, 9.371, 7.439], [0.604, 3.835, 6.458], [12.496, 11.845, 8.576], [11.223, 6.39, 10.456], [9.07, 10.606, 4.266], [9.329, 8.394, 10.044], [3.79, 4.638, 12.401], [7.497, 5.922, 7.496], [11.093, 8.703, 3.329], [0.409, 10.222, 3.428], [3.504, 4.28, 8.621], [12.006, 3.308, 2.579], [13.548, 7.822, 11.281], [0.898, 12.878, 5.191], [6.357, 5.66, 3.292], [1.89, 0.363, 9.119], [0.215, 2.138, 12.198], [9.868, 0.373, 8.875], [4.879, 13.6, 7.126], [14.327, 4.721, 12.474], [12.278, 5.863, 5.767], [12.836, 15.089, 14.74], [13.189, 0.976, 8.472], [13.568, 5.64, 2.844], [9.27, 15.056, 6.217], [1.896, 11.609, 8.303], [8.95, 4.653, 3.081], [4.471, 1.963, 12.292], [1.603, 12.953, 14.48], [4.357, 1.641, 9.32], [14.853, 12.911, 9.729], [12.444, 13.595, 6.394], [12.86, 11.411, 0.167], [12.441, 3.665, 8.929], [8.845, 3.414, 8.335], [6.156, 1.322, 1.898], [13.94, 11.76, 12.797], [2.127, 10.194, 14.599], [1.694, 4.608, 0.476], [10.01, 0.305, 2.492], [0.385, 7.73, 4.913], [12.588, 14.615, 2.873], [4.074, 12.527, 11.187], [7.138, 1.654, 6.021], [2.334, 7.539, 8.899], [7.636, 6.77, 12.585], [11.969, 10.252, 11.55], [3.377, 1.121, 0.319], [2.727, 7.03, 1.307], [4.116, 11.73, 4.813], [12.813, 8.801, 5.704]]}}, "run_times": ["melt and quench on a learned NEP in LAMMPS, and an anneal on PET-MAD-S 1.6, 6 runs (100 atoms): 908 to 1,700 s each on 4 vCPUs (AMD EPYC).", "r²SCAN+rVV10 relaxation in VASP, 6 runs (100 atoms): 1,163 to 5,434 s each on 16 vCPUs (AMD EPYC, Intel Xeon).", "a step, with no result, 4 runs: 76 to 154 s each on 16 vCPUs (AMD EPYC, Intel Xeon).", "r²SCAN+rVV10 elastic constants in VASP, 5 runs (100 atoms): 1,335 to 2,612 s each on 16 vCPUs (AMD EPYC, Intel Xeon).", "HSE06 levels in VASP, 4 runs (100 atoms): 232 to 346 s each on 16 vCPUs (AMD EPYC, Intel Xeon).", "r²SCAN optical spectrum in VASP, 4 runs (100 atoms): 470 to 574 s each on 16 vCPUs (AMD EPYC).", "r²SCAN+rVV10 elastic constants in VASP, with no result: 269 s on 16 vCPUs (Intel Xeon)."]}